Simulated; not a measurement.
{"formula": "YMgIn", "space_group": "P-62m", "property": "surface energy and work function", "of": {"face": "(1 0 -1 0)", "terminations": ["In, with Y at 0.66 Å beneath it as cut", "Mg, with YMgIn at 1.57 Å beneath it as cut"]}, "method": {"name": "r²SCAN on a slab", "program": "dft", "known_error": "In our r²SCAN tests, work functions were 0.2 eV too low on average and up to 0.7 (37 faces of 16 crystals), and five elements' mean surface energies within 21% of measurement; compounds' are untested."}, "notes": ["The surface stress is rough: in our test on one face of a metal, it went from 0.8 to 1.9 N/m with the mesh and the thickness.", "The cut breaks 17.1 Y–Mg (3.38 to 3.67 Å), 8.5 Mg–In (2.92 Å), 8.5 Y–In (3.23 to 3.27 Å) and 5.7 Y–Y (3.86 Å) bonds per nm², for the two new faces together.", "The slab's two sides differ, so its energy and stress are their means, and any pair of numbers is in the order of the terminations.", "The slab is bare and stoichiometric. A learned potential (PET-OMat) chose its cut and starting positions, from which r²SCAN relaxed it, with its middle held. A reconstruction may have been missed, and no other thickness was tried."], "structure": {"cell": {"a": 7.523, "c": 4.666}, "sites": [["Y", "3f", 0.4341, 0, 0], ["Mg", "3g", 0.7587, 0, 0.5], ["In", "1a", 0, 0, 0], ["In", "2d", "1/3", "2/3", 0.5]], "relaxed_in": "r²SCAN", "starting_structure": "a calculated one from the Materials Project", "slab": {"atoms": 18, "thickness_A": 13.0, "surface_cell": {"a": 4.67, "b": 7.52, "gamma": 90.0}}}, "values": {"mean_surface_energy_J_per_m2": 1.2, "work_function_eV": [3.99, 3.47], "mean_tensile_surface_stress_averaged_over_directions_N_per_m": 0.7, "outer_atoms_move_out_from_slab_middle_A": [{"In": -0.06}, {"Mg": -0.22}]}, "ground_state": {"method": "r²SCAN", "program": "dft", "energy_above_hull_meV_per_atom": 0, "magnetic_order": "none"}, "notes_on_the_results": {"notes": ["Another cut of this face gives 1.24 J/m², as the mean of its two sides."]}, "run_times": {"this_property": ["The learned potential PET-OMat, first guess at the structure, which DFT may not use (9 atoms): 10 s on 4 vCPUs (AMD EPYC).", "The learned potential PET-OMat, screening and relaxations of candidate slabs, 3 runs (at most 112 atoms): from 28 s (1 face) to 2.5 min (11 faces) on 16 vCPUs (AMD EPYC), summing to 3.9 min.", "r²SCAN relaxation in a fixed cell, 4 runs (cell with vacuum): from 33 s (18 atoms, 40 k-points, 5 steps) to 65 s (36 atoms, 25 k-points, 4 steps) on 16 vCPUs (AMD EPYC), summing to 3.0 min.", "r²SCAN single point, 4 runs (cell with vacuum): from 27 s (27 atoms, 64 k-points) to 65 s (36 atoms, 49 k-points) on 16 vCPUs (AMD EPYC), summing to 2.7 min.", "r²SCAN single point, 3 runs (9 atoms): from 32 s (896 k-points) to 1.8 min (1,127 k-points) on 4 vCPUs (AMD EPYC), summing to 4.0 min.", "Together these used 2.8 vCPU-hours.", "These runs were for 4 cuts of its faces together."]}}